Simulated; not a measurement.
{"formula": "Ba2NiTe4O10Cl2", "space_group": "P-1", "property": "altermagnetism and spin splitting", "method": {"name": "r²SCAN+U (U = 2.4 eV on Ni)", "program": "dft", "known_error": "Its classing of a given order agreed with a second analysis for all 137 antiferromagnets in our tests, so it is as sure as the calculated order and structure."}, "notes": ["In the calculated order, spins are opposed in all of the Ni–Ni pairs at 5.53 Å and in none at 7.81 Å. The real crystal's pattern can be another.", "The values leave out spin–orbit coupling.", "The remaining notes are on the crystal's structure and ground state.", "In our tests on oxides of divalent Mn or Ni, the gap in r²SCAN with a U was mostly too narrow, by up to 1.8 eV.", "r²SCAN+U can choose the wrong magnetic order, or give one to a crystal that really has none."], "structure": {"cell": {"a": 5.531, "b": 7.846, "c": 8.992, "alpha": 92.51, "beta": 101.71, "gamma": 111.06}, "sites": [["Ba", "2i", 0.2875, 0.1661, 0.3883], ["Ni", "1a", 0, 0, 0], ["Te", "2i", 0.0478, 0.6267, 0.362], ["Te", "2i", 0.4725, 0.8129, 0.1024], ["Cl", "2i", 0.1449, 0.3323, 0.0897], ["O", "2i", 0.1352, 0.8373, 0.4951], ["O", "2i", 0.1621, 0.0725, 0.8154], ["O", "2i", 0.2363, 0.5104, 0.4963], ["O", "2i", 0.3759, 0.0221, 0.1144], ["O", "2i", 0.4032, 0.7569, 0.3037]], "relaxed_in": "r²SCAN+U (U = 2.4 eV on Ni)", "starting_structure": "a calculated one from the Open Quantum Materials Database"}, "values": {"is_altermagnet": false, "largest_spin_moment_within_a_sphere_μB": 1.68}, "ground_state": {"method": "r²SCAN+U", "program": "dft", "energy_above_hull_meV_per_atom": 0, "magnetic_order": "antiferromagnetic"}, "notes_on_the_results": {"notes": ["It isn't an altermagnet, since a translation takes one spin's atoms to the other's, which makes the two spins' bands the same at every k-point. None of the orders that were searched is one."]}}